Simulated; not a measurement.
{"formula": "YScNiIr", "space_group": "F-43m", "property": "relaxed structure and formation energy", "method": {"name": "r²SCAN", "program": "our DFT code", "known_error": "On alloys and other crystals with few anions or none in our tests, it missed measured formation enthalpies by 0.05 eV per atom and volumes by 1.5% on average. Its competing phases and elements may have used any of our builds. Put on one zero, their energies agreed within 0.13 meV per atom in nine of ten, but about one magnetic run in fifty ended in another state."}, "notes": ["A learned potential took the relaxation's first steps, and DFT finished it. No distortion of lower symmetry was looked for, except any that an order of spins or orbitals brings, so the crystal may be unstable against one.", "The values with spin–orbit coupling rest on a further run, with no atom moved. All the others leave it out. In our tests on six compounds, our DFT code and VASP differed by 0.01 eV per atom on average in the coupling's effect on the formation energy.", "The hull is built from a list of measured and predicted phases of these elements, in the same method. Most of those were relaxed by a learned potential and then loosely by DFT, which in a few left the potential's cell as it was.", "In our tests the cohesive energies of 22 transition metals missed by 0.4 eV per atom on average, and a compound carries its elements' errors in proportion.", "The states at the Fermi level are averaged over about 0.1 eV.", "Our list of phases has no other structure of this formula, so none was compared."], "structure": {"cell": {"a": 6.591}, "sites": [["Y", "4a", 0, 0, 0], ["Sc", "4b", 0.5, 0.5, 0.5], ["Ni", "4c", 0.25, 0.25, 0.25], ["Ir", "4d", 0.75, 0.75, 0.75]], "relaxed_in": "r²SCAN", "before_relaxation": {"source": "a calculated one from the Alexandria database", "space_group": "F-43m", "cell": {"a": 6.639}, "sites": [["Y", "4a", 0, 0, 0], ["Sc", "4b", 0.5, 0.5, 0.5], ["Ni", "4c", 0.25, 0.25, 0.25], ["Ir", "4d", 0.75, 0.75, 0.75]]}}, "values": {"formation_energy_eV_per_atom": -0.685, "energy_above_hull_meV_per_atom": 72, "cohesive_energy_eV_per_atom": 5.67, "band_gap_eV": 0.0, "states_at_fermi_level_per_eV_per_atom": 0.52, "unenhanced_sommerfeld_coefficient_mJ_per_K2_per_mol_of_atoms": 1.23, "density_g_per_cm3": 8.93, "volume_Å3_per_atom": 17.9, "magnetic_order": "none", "formation_energy_with_spin_orbit_eV_per_atom": -0.673, "band_gap_with_spin_orbit_eV": 0.0, "states_at_fermi_level_with_spin_orbit_per_eV_per_atom": 0.54, "dimensions_of_bonding": 3, "is_polar": false, "nearest_neighbours_Å": {"Sc–Ni": 2.85, "Y–Ir": 2.85, "Y–Ni": 2.85}, "neighbours": {"Y": "4 Ni at 2.85 Å, 4 Ir at 2.85 Å and 6 Sc at 3.30 Å", "Sc": "4 Ni at 2.85 Å, 4 Ir at 2.85 Å and 6 Y at 3.30 Å", "Ni": "4 Sc at 2.85 Å, 4 Y at 2.85 Å and 6 Ir at 3.30 Å", "Ir": "4 Y at 2.85 Å, 4 Sc at 2.85 Å and 6 Ni at 3.30 Å"}, "lowest_mixture_of_other_formulas": [{"formula": "Y5Ir3", "space_group": "P4/ncc", "share_of_atoms": 0.4, "formation_energy_eV_per_atom": -0.832, "structure_is_from": "the Materials Project"}, {"formula": "ScNi2", "space_group": "Fd-3m", "share_of_atoms": 0.3, "formation_energy_eV_per_atom": -0.488, "structure_is_from": "the Materials Project"}, {"formula": "Sc2NiIr", "space_group": "Fm-3m", "share_of_atoms": 0.2, "formation_energy_eV_per_atom": -0.826, "structure_is_from": "the Materials Project"}, {"formula": "ScIr", "space_group": "Pm-3m", "share_of_atoms": 0.1, "formation_energy_eV_per_atom": -1.122, "structure_is_from": "the Materials Project"}], "energy_above_that_mixture_meV_per_atom": 72}, "notes_on_the_results": {"notes": ["The formation energy is relative to hcp Y (ferromagnetic in r²SCAN, unlike the real metal; the moments lower that metal by about 40 meV per Y atom), hcp Sc (ferromagnetic in r²SCAN, unlike the real metal; the moments lower that metal by about 40 meV per Sc atom), ferromagnetic fcc Ni and fcc Ir.", "No lower state came from starting with parallel or opposed spins."]}, "run_times": {"relaxation_and_ground_state": ["The learned potential PET-OMat, first guess at the structure, which DFT may not use (4 atoms): 9 s on 4 vCPUs (Intel Xeon).", "Our DFT code, r²SCAN single point, 8 runs: from 5 s (4 atoms, 432 k-points, light settings) to 21 s (8 atoms, 256 k-points, spin-polarised, light settings) on 4 vCPUs (AMD EPYC), summing to 82 s.", "Our DFT code, r²SCAN relaxation, 2 runs (4 atoms): 9 s (8×8×8 k-mesh, 4 steps) and 18 s (14×14×14 k-mesh, 3 steps) on 4 vCPUs (AMD EPYC).", "Our DFT code, r²SCAN single point with band energies (4 atoms, 9×9×9 k-mesh, bands at 108 k-points): 9 s on 4 vCPUs (AMD EPYC).", "Our DFT code, r²SCAN single point with density of states (4 atoms, 2,000 k-points): 13 s on 4 vCPUs (AMD EPYC).", "Our DFT code, r²SCAN+SOC single point with density of states (4 atoms, 2,000 k-points): 12 s on 16 vCPUs (AMD EPYC).", "Together these used 13 vCPU-minutes."]}}